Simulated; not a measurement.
{"formula": "In4GeSb2Te", "space_group": "I-42m", "property": "Raman spectrum", "method": {"name": "harmonic modes at Γ, from force constants by displacements in r²SCAN+rVV10, and Born charges and Raman tensors by perturbation theory in r²SCAN, with Placzek's formula for a powder's areas at 532 nm and 300 K, off resonance", "program": "The DFT code, with our own scripts for the modes, their symmetries and their areas", "known_error": "In our tests on 40 insulators, half of 110 measured Raman lines were met within 1.4%, and nine in ten within 7%."}, "notes": ["Strongest means of largest area. Widths aren't calculated, and a narrow line may stand taller.", "Only a few kinds of bond are examined in naming a mode's motion, so it may also stretch others.", "Polar modes are given at their transverse frequencies, with only the Raman area that is scattered within about 15 cm⁻¹ of those. Their longitudinal and oblique waves scatter at other frequencies, and are left out of the lines, the total and the shares.", "Stability away from Γ wasn't calculated.", "The remaining notes are on the crystal's structure and ground state.", "Without spin–orbit coupling, a narrow gap in r²SCAN+rVV10 of a compound of Sb, Te, Hg or Tl can be too wide as well as too narrow.", "With spin–orbit coupling a gap in r²SCAN+rVV10 is usually too narrow, so it needn't be nearer the real one than the gap without."], "caution": "Some of these results are doubtful; see the notes after them.", "structure": {"cell": {"a": 6.442, "c": 12.903}, "sites": [["In", "8i", 0.2283, 0.2283, 0.1225], ["Ge", "2a", 0, 0, 0], ["Sb", "4d", 0, 0.5, 0.25], ["Te", "2b", 0, 0, 0.5]], "relaxed_in": "r²SCAN+rVV10", "starting_structure": "a calculated one from the Materials Project"}, "values": {"lines_allowed_by_symmetry": 14, "strongest_line_cm-1": null, "strongest_line_percent_of_area": null, "strongest_line_efficiency_1e-9_per_cm_per_sr": null, "total_efficiency_1e-9_per_cm_per_sr": null, "lines": [{"frequency_cm-1": 38, "symmetry": "E", "area_percent_of_strongest": null, "kinetic_energy_and_motion": "In 62%, Sb 20%"}, {"frequency_cm-1": 54, "symmetry": "E", "area_percent_of_strongest": null, "kinetic_energy_and_motion": "In 65%, Sb 22%"}, {"frequency_cm-1": 60, "symmetry": "B1", "area_percent_of_strongest": null, "kinetic_energy_and_motion": "In 56%, Sb 44%"}, {"frequency_cm-1": 65, "symmetry": "B2", "area_percent_of_strongest": null, "kinetic_energy_and_motion": "In 63%, Te 22%, Ge 15%"}, {"frequency_cm-1": 122, "symmetry": "E", "area_percent_of_strongest": null, "kinetic_energy_and_motion": "Te 63%, In 17%"}, {"frequency_cm-1": 123, "symmetry": "B2", "area_percent_of_strongest": null, "kinetic_energy_and_motion": "Te 64%, In 29%"}, {"frequency_cm-1": 124, "symmetry": "A1", "area_percent_of_strongest": null, "kinetic_energy_and_motion": "In 100%"}, {"frequency_cm-1": 155, "symmetry": "E", "area_percent_of_strongest": null, "kinetic_energy_and_motion": "Sb 61%, In 23%"}, {"frequency_cm-1": 160, "symmetry": "B2", "area_percent_of_strongest": null, "kinetic_energy_and_motion": "Sb 65%, In 26%"}, {"frequency_cm-1": 160, "symmetry": "A1", "area_percent_of_strongest": null, "kinetic_energy_and_motion": "In 100%"}, {"frequency_cm-1": 174, "symmetry": "B1", "area_percent_of_strongest": null, "kinetic_energy_and_motion": "Sb 56%, In 44%"}, {"frequency_cm-1": 176, "symmetry": "E", "area_percent_of_strongest": null, "kinetic_energy_and_motion": "Sb 53%, In 47%"}, {"frequency_cm-1": 221, "symmetry": "E", "area_percent_of_strongest": null, "kinetic_energy_and_motion": "Ge 60%, In 35%; stretches In–Ge"}, {"frequency_cm-1": 232, "symmetry": "B2", "area_percent_of_strongest": null, "kinetic_energy_and_motion": "Ge 67%, In 32%; stretches In–Ge"}], "optical_modes_by_where_symmetry_allows_them": {"Raman": "2A1 + 2B1", "Raman and infrared": "4B2 + 6E", "neither Raman nor infrared": "A2"}, "mean_electronic_permittivity": null}, "ground_state": {"method": "r²SCAN+rVV10", "program": "dft", "energy_above_hull_meV_per_atom": 6, "magnetic_order": "none"}, "notes_on_the_results": {"notes": ["In r²SCAN+rVV10 the crystal has almost no gap, so any laser would be in resonance.", "In r²SCAN+rVV10 the least direct gap is only 0.14 eV, under our limit of 0.3 eV, below which the response to a field may not be converged.", "In r²SCAN+rVV10 the least direct gap is only 0.14 eV, under our limit of 0.7 eV, below which a response of third order depends strongly on the gap, and may not be converged. So the lines' areas, the permittivity and any longitudinal frequency are unsettled, and nothing that rests on them counts as a value.", "Its lines under 50 cm⁻¹ aren't counted among the strongest, in the shares or in the efficiencies. They lie close to the laser's own line, and their areas go nearly as the inverse square of an unsure frequency. As calculated, and in percent of the strongest line above 50 cm⁻¹, the area is 5 at 38 cm⁻¹.", "By the unsettled areas, the line of largest area above 50 cm⁻¹, at 232 cm⁻¹ and of symmetry B2, has an efficiency of 54498 × 10⁻⁹ per cm and steradian, and 19% of the area of all the transverse lines above 50 cm⁻¹. Together, they have 288043 × 10⁻⁹ per cm and steradian.", "The line at 221 cm⁻¹ is 99% as strong as the strongest, so a small error could make them change places.", "In the vibration at 232 cm⁻¹, with the largest move of an atom taken as 0.1 Å, the first-order changes of length include −0.09 to +0.09 Å for In–Ge (2.61 Å long) and −0.02 to +0.02 Å for In–Sb (2.82 Å long).", "With a least direct gap of only 0.14 eV in r²SCAN+rVV10, the Raman strengths are rough, and in our test a gap of 1.2 eV gave ZnO the wrong strongest line. They grow fast as a gap narrows, so any error in the gap shows in them, and a laser of 2.33 eV that is near the real gap, or above it, gives other strengths, by resonance.", "Spin–orbit coupling, which this spectrum leaves out, closes the crystal's calculated gap, and if it closes the real one these values don't hold."]}, "run_times": {"this_property": ["r²SCAN+rVV10 finite-difference Γ-point phonons with their ground state, 2 runs (8 atoms): 58 s (147 k-points) and 3.5 min (600 k-points) on 16 vCPUs (AMD EPYC).", "r²SCAN DFPT permittivity and Born charges with their ground state (8 atoms, 147 k-points, 8×8×8 k-mesh for the density and further k-points of its own for the field's response): 64 s on 16 vCPUs (AMD EPYC).", "r²SCAN DFPT Raman tensors and χ⁽²⁾ with their ground state (8 atoms, 4×4×4 k-mesh, 7×7×7 k-mesh for the density and further k-points of its own for the field's response): 33 min on 16 vCPUs (AMD EPYC).", "Together these used 10 vCPU-hours."]}}